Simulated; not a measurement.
{"formula": "GeSi15", "space_group": "P1", "property": "band gap under pressure", "method": {"name": "r²SCAN, from cells of slightly less and more volume with the shape and atoms relaxed, at 0 K", "program": "dft", "known_error": "In our tests of r²SCAN on nine mostly stiff crystals without moments, the gap's dE/d ln V was on average 1.0 eV from the measured one and its dE/dP 7 meV per GPa, though a soft crystal's error per GPa can be many times that."}, "structure": {"cell": {"a": 7.718, "b": 8.628, "c": 11.573, "alpha": 107.35, "beta": 90, "gamma": 116.57}, "sites": [["Ge", "1a", 0, 0, 0], ["Ge", "1a", 0.1883, 0.8741, 0.2509], ["Si", "1a", 0.0295, 0.5575, 0.1235], ["Si", "1a", 0.0632, 0.6244, 0.7505], ["Si", "1a", 0.0952, 0.1892, 0.8727], ["Si", "1a", 0.125, 0.2498, 0.5003], ["Si", "1a", 0.1564, 0.8118, 0.6255], ["Si", "1a", 0.2192, 0.4371, 0.3753], ["Si", "1a", 0.2507, 0.4994, 0.9998], ["Si", "1a", 0.2864, 0.0656, 0.1255], ["Si", "1a", 0.3133, 0.1243, 0.7494], ["Si", "1a", 0.3443, 0.6876, 0.8758], ["Si", "1a", 0.3757, 0.749, 0.5016], ["Si", "1a", 0.4065, 0.3117, 0.6246], ["Si", "1a", 0.4391, 0.3762, 0.2508], ["Si", "1a", 0.4725, 0.9376, 0.3781], ["Si", "1a", 0.5012, 0.0001, 0.0001], ["Si", "1a", 0.5316, 0.5623, 0.1253], ["Si", "1a", 0.5619, 0.6235, 0.7506], ["Si", "1a", 0.5939, 0.1865, 0.8748], ["Si", "1a", 0.6264, 0.2507, 0.5004], ["Si", "1a", 0.6566, 0.8118, 0.6265], ["Si", "1a", 0.6871, 0.8742, 0.251], ["Si", "1a", 0.7196, 0.4383, 0.3757], ["Si", "1a", 0.7492, 0.4979, 1], ["Si", "1a", 0.7789, 0.0629, 0.1275], ["Si", "1a", 0.8126, 0.1252, 0.7495], ["Si", "1a", 0.8421, 0.6828, 0.874], ["Si", "1a", 0.8749, 0.7499, 0.5014], ["Si", "1a", 0.9071, 0.313, 0.6251], ["Si", "1a", 0.9375, 0.3747, 0.251], ["Si", "1a", 0.9664, 0.9376, 0.377]], "relaxed_in": "r²SCAN", "starting_structure": "a calculated one from the Open Quantum Materials Database"}, "values": {"gap_slope_with_pressure_meV_per_GPa": -16.9, "gap_slope_with_log_volume_eV": 1.61, "least_direct_gap_slope_with_log_volume_eV": null, "hydrostatic_bulk_modulus_GPa": 95.5}, "ground_state": {"method": "r²SCAN", "program": "dft", "energy_above_hull_meV_per_atom": 2, "band_gap_eV": 0.76, "magnetic_order": "none"}, "notes_on_the_results": {"notes": ["With 2% less and more volume (steps of 0.02 in ln V), and the shape and atoms relaxed, the pressure changes by +1.99 and −1.83 GPa, which is a bulk modulus of 95.5 GPa. Each 1% of volume changes a by 0.34%, b by 0.34% and c by 0.33%, and the angles too.", "The r²SCAN gap changes by −33 meV when squeezed and by +31 meV when stretched, so dE/d ln V is 1.61 eV and dE/dP is −16.9 meV per GPa.", "The least direct gap is given no slope, since the cell folds the bands of a smaller one.", "The remaining notes are on the crystal's structure and ground state.", "At its size, the gap in r²SCAN is typically 20 to 40% too narrow, by our tests, and can be under half the real one."]}, "run_times": {"this_property": ["r²SCAN relaxation in a fixed cell, 9 runs (32 atoms, 75 k-points): from 33 s (1 step) to 77 s (4 steps) on 16 vCPUs (AMD EPYC), summing to 8.2 min.", "r²SCAN single point with band energies, 3 runs (32 atoms, 48 k-points): from 29 s (bands at 22 k-points) to 43 s (bands at 54 k-points) on 16 vCPUs (AMD EPYC), summing to 1.7 min.", "Together these used 2.6 vCPU-hours."]}}